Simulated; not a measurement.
{"formula": "Te2Se", "space_group": "P6_3mc", "property": "surface energy and band edges", "of": {"face": "(0 0 0 1)", "terminations": ["Te, with Te at 1.88 Å and Se at 3.49 Å beneath it as cut", "Se, with Te at 1.61 Å beneath it as cut"]}, "method": {"name": "r²SCAN+rVV10 on a slab", "program": "dft"}, "notes": ["The cut breaks no bond between nearest neighbours.", "The slab's two sides differ, so its energy and stress are their means, and any pair of numbers is in the order of the terminations.", "The slab is bare and stoichiometric. A learned potential (PET-OMat) chose its cut.", "The values leave out spin–orbit coupling.", "The remaining notes are on the crystal's structure and ground state.", "Without spin–orbit coupling, a narrow gap in r²SCAN+rVV10 of a compound of Sb, Te, Hg or Tl can be too wide as well as too narrow.", "With spin–orbit coupling a gap in r²SCAN+rVV10 is usually too narrow, so it needn't be nearer the real one than the gap without."], "caution": "Some of these results are doubtful; see the notes after them.", "structure": {"cell": {"a": 4.07, "c": 12.738}, "sites": [["Te", "2a", 0, 0, 0], ["Te", "2b", "1/3", "2/3", 0.1472], ["Se", "2b", "1/3", "2/3", 0.7738]], "relaxed_in": "r²SCAN+rVV10", "starting_structure": "a calculated one from the Open Quantum Materials Database", "slab": {"atoms": 12, "thickness_A": 25.5, "surface_cell": {"a": 4.07, "b": 4.07, "gamma": 60.0}}}, "values": {"mean_surface_energy_J_per_m2": null, "ionisation_energy_eV": null, "electron_affinity_eV": null}, "ground_state": {"method": "r²SCAN+rVV10", "program": "dft", "energy_above_hull_meV_per_atom": 56, "magnetic_order": "none"}, "notes_on_the_results": {"notes": ["As cut, the slab seems to have an electric field inside, from a polar cut or from charge that passes between its sides, and it wasn't relaxed. Another termination of this face needn't have one. Such a field tilts a slab's levels, and makes its energy depend on its thickness. So its figures are unreliable, and none is given as a value.", "The remaining notes are on the crystal's structure and ground state.", "The crystal's relaxation began in space group Cmc2_1 with 6 atoms in the primitive cell, and ended within 0.03 Å of the higher symmetry of space group P6_3mc.", "The crystal lies 56 meV per atom above another structure of this formula, one from our own calculations in space group C2, whose strongest bonds, judged by their lengths, form chains."], "on_the_method": {"known_error": "None applies, since it gives no value."}}, "run_times": {"this_property": ["The learned potential PET-OMat, first guess at the structure, which DFT may not use (6 atoms): 10 s on 4 vCPUs (AMD EPYC).", "The learned potential PET-OMat, screening and relaxations of candidate slabs, 2 runs (at most 128 atoms): 60 s (1 face) and 2.7 min (12 faces) on 16 vCPUs.", "r²SCAN+rVV10 single point, 3 runs: from 13 s (6 atoms, 147 k-points) to 36 s (12 atoms, 49 k-points, cell with vacuum) on 4 vCPUs, summing to 72 s.", "r²SCAN+rVV10 single point, 5 runs: from 18 s (36 atoms, 6 k-points, cell with vacuum) to 59 s (54 atoms, 12 k-points, cell with vacuum) on 16 vCPUs (AMD EPYC), summing to 2.8 min.", "r²SCAN+rVV10 relaxation in a fixed cell, 2 runs (8 k-points, cell with vacuum): 2.0 min (36 atoms, 12 steps) and 8.0 min (54 atoms, 25 steps) on 16 vCPUs (AMD EPYC).", "r²SCAN+rVV10 single point with band energies (54 atoms, 12 k-points, bands at 14 k-points, cell with vacuum): 2.5 min on 16 vCPUs (AMD EPYC).", "r²SCAN+rVV10 single point with band energies (6 atoms, 96 k-points, bands at 1 k-point): 14 s on 4 vCPUs (AMD EPYC).", "HSE06 single point with band energies (6 atoms, 96 k-points, bands at 9 k-points): 36 s on 16 vCPUs (Intel Xeon).", "HSE06 single point (36 atoms, 6 k-points, cell with vacuum): 47 min on 16 vCPUs (AMD EPYC).", "Together these used 18 vCPU-hours.", "These runs were for 2 cuts of its faces together."]}}